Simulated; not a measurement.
{"formula": "Rb4CdBr6", "space_group": "R-3c", "property": "surface energy and band edges", "of": {"face": "(1 0 -1 1)", "termination": "half a plane of Cd, with Br at 0.56 Å beneath it as cut"}, "method": {"name": "r²SCAN+rVV10 on a slab, with HSE06 for the band edges that are marked so", "program": "dft", "known_error": "In our tests on ten faces, ionisation energies were on average 0.4 eV off in HSE06 and 0.8 in r²SCAN, and up to 1.1 and 1.7 too low (MgO), and seven faces' affinities 0.3 and 0.4 eV off on average, and up to 0.9 and 1.2; the surface energy is untested."}, "notes": ["The band edges are the crystal's own, and leave out the face's states in the gap.", "The cut leaves half of one plane on each side, and a face that ends in a whole plane can have very different values.", "The cut breaks 11.8 Rb–Br (3.34 to 3.58 Å) and 3.5 Cd–Br (2.81 Å) bonds per nm², for the two new faces together.", "The slab is bare and stoichiometric. A learned potential (PET-OMat) chose its cut and starting positions, from which r²SCAN+rVV10 relaxed it, with its middle held. A reconstruction may have been missed.", "The remaining notes are on the crystal's structure and ground state.", "The gap of a halide in r²SCAN+rVV10 is typically 25 to 35% too narrow, by our tests."], "caution": "Some of these results are doubtful; see the notes after them.", "values": {"surface_energy_J_per_m2": 0.36, "ionisation_energy_eV": 7.11, "electron_affinity_eV": 3.26, "ionisation_energy_hse06_eV": 7.55, "electron_affinity_hse06_eV": 3.05, "gap_at_face_eV": 2.86, "filled_surface_states_above_valence_top_eV": 0.99, "tensile_surface_stress_averaged_over_directions_N_per_m": 0.1, "outer_atoms_move_out_from_slab_middle_A": {"Cd": -0.64}}, "structure": {"cell": {"a": 12.919, "c": 16.189}, "sites": [["Rb", "6a", 0, 0, 0.25], ["Rb", "18e", 0.3773, 0, 0.25], ["Cd", "6b", 0, 0, 0], ["Br", "36f", 0.0304, 0.1908, 0.4]], "relaxed_in": "r²SCAN+rVV10", "starting_structure": "a measured one from the Crystallography Open Database", "slab": {"atoms": 132, "thickness_A": 27.6, "surface_cell": {"a": 9.21, "b": 18.41, "gamma": 89.1}}}, "ground_state": {"method": "r²SCAN+rVV10", "program": "dft", "energy_above_hull_meV_per_atom": 0, "magnetic_order": "none"}, "notes_on_the_results": {"notes": ["Relaxing forms new Cd–Br bonds of 2.84 Å in place of severed ones.", "It moves Cd atoms by up to 2.7 Å, so the values are of a face that has rearranged, and may no longer end as it was cut.", "Another cut of this face gives 0.27 J/m², as the mean of its two sides.", "Another cut of this face gives 0.33 J/m², as the mean of its two sides."]}, "run_times": {"this_property": ["The learned potential PET-OMat, first guess at the structure, which DFT may not use (22 atoms): 8 s on 4 vCPUs (AMD EPYC).", "The learned potential PET-OMat, screening and relaxations of candidate slabs, 4 runs: from 86 s (at most 128 atoms, 1 face) to 12 min (at most 128 atoms, 13 faces) on 16 vCPUs, summing to 18 min.", "r²SCAN+rVV10 relaxation in a fixed cell, 14 runs (cell with vacuum): from 32 s (44 atoms, 4 k-points, 5 steps) to 2.1 min (132 atoms, 2 k-points, 6 steps) on 16 vCPUs (AMD EPYC), summing to 14 min.", "r²SCAN+rVV10 single point, 26 runs: from 12 s (44 atoms, 2 k-points, cell with vacuum) to 2.3 min (132 atoms, 6 k-points, cell with vacuum) on 16 vCPUs (AMD EPYC), summing to 18 min.", "r²SCAN+rVV10 single point, 3 runs (22 atoms): from 18 s (3×3×3 k-mesh) to 33 s (24 k-points) on 4 vCPUs (AMD EPYC), summing to 78 s.", "r²SCAN+rVV10 single point with band energies, 7 runs (cell with vacuum): from 68 s (66 atoms, 6 k-points, bands at 14 k-points) to 4.5 min (132 atoms, 6 k-points, bands at 10 k-points) on 16 vCPUs (AMD EPYC), summing to 15 min.", "r²SCAN+rVV10 single point with band energies, 2 runs (22 atoms, bands at 1 k-point): 15 s (2×2×2 k-mesh) and 18 s (3×3×3 k-mesh) on 4 vCPUs (AMD EPYC).", "HSE06 single point (22 atoms, 2×2×2 k-mesh): 16 s on 16 vCPUs (AMD EPYC).", "HSE06 single point, 7 runs (cell with vacuum): from 42 s (44 atoms, 2 k-points) to 3.7 min (88 atoms, 2 k-points) on 16 vCPUs (AMD EPYC), summing to 11 min.", "Together these used 20 vCPU-hours.", "These runs were for 7 cuts of its faces together."]}}